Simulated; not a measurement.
{"series": "adsorption of a growth species, as the face changes (reaction: GaCl(g) → GaCl*; crystal: Si; cover: none)", "what_changes": "the face", "about": "These values are gathered from the members' own records, and the series may have further members that aren't given here. A pair of members is compared in the methods that have both. The methods disagree on it if two put it in opposite orders, each by more than any stated margin, and it's otherwise too close to tell if one is within that margin. Signs are counted likewise. A percentage is null where the mean size is within the margin. Agreement between methods doesn't show that they're right.", "quantities": [{"quantity": "the adsorption energy, in eV", "methods_and_checks": ["Plane-wave PAW DFT on slabs in the DFT code, with no zero-point terms. A learned potential proposed the structures, r²SCAN+rVV10 converged them, and any other method is a single point on those. This sort of step hasn't been checked against measurements. Where 17 of our saddles' energies from the gas were set against experiments, mostly for small molecules on silicon and metals, r²SCAN+rVV10 was off by 0.38 eV on average (70% of their mean size), and too low in 16. On the same structures the error was 0.30 eV (55%) in rev-vdW-DF2, 0.28 eV (51%) in RPBE. RPBE has no dispersion term, so can put a state that dispersion binds, as it does a large adsorbed molecule, far too high. The methods' agreement is therefore also counted without it."], "members": [{"member": "(001)-2×1", "r²SCAN+rVV10": -1.74, "HSE06-D3(BJ)": -1.67, "rev-vdW-DF2": -1.33, "RPBE": -0.8}, {"member": "(111)-2×2 with adatoms", "note": "Its own record lists a doubt. It opens a bond of the surface's as it binds.", "r²SCAN+rVV10": -1.42, "HSE06-D3(BJ)": -1.57, "rev-vdW-DF2": -1.03, "RPBE": -0.65}], "agreement": {"margin": 0.03, "all methods but RPBE": {"on_each_member's_sign": {"agree": 2, "disagree": 0}, "on_each_pair's_order": {"agree": 1, "disagree": 0}}, "all methods": {"on_each_member's_sign": {"agree": 2, "disagree": 0}, "on_each_pair's_order": {"agree": 1, "disagree": 0}}, "HSE06-D3(BJ) against r²SCAN+rVV10": {"on_each_member's_sign": {"agree": 2, "disagree": 0}, "on_each_pair's_order": {"agree": 1, "disagree": 0}, "mean_difference": -0.04, "mean_absolute_difference_as_percent_of_the_mean_size": 7.0, "mean_absolute_difference_in_changes_between_members_as_percent_of_their_mean_size": 68.8}, "rev-vdW-DF2 against r²SCAN+rVV10": {"on_each_member's_sign": {"agree": 2, "disagree": 0}, "on_each_pair's_order": {"agree": 1, "disagree": 0}, "mean_difference": 0.4, "mean_absolute_difference_as_percent_of_the_mean_size": 25.3, "mean_absolute_difference_in_changes_between_members_as_percent_of_their_mean_size": 6.3}, "RPBE against r²SCAN+rVV10": {"on_each_member's_sign": {"agree": 2, "disagree": 0}, "on_each_pair's_order": {"agree": 1, "disagree": 0}, "mean_difference": 0.855, "mean_absolute_difference_as_percent_of_the_mean_size": 54.1, "mean_absolute_difference_in_changes_between_members_as_percent_of_their_mean_size": 53.1}}}]}